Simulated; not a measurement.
{"formula": "SiS2", "space_group": "P2_1/c", "property": "quasiparticle band gap", "method": {"name": "G₀W₀ from r²SCAN, without phonons or spin–orbit coupling", "program": "dft", "known_error": "In our tests on 44 semiconductors without heavy atoms, none an oxide, G₀W₀ from r²SCAN missed the measured band gap by 0.15 eV on average, and was more often too wide."}, "notes": ["Those differ slightly, which adds to the error of any difference between the runs, and can by itself fail a check.", "Excitons absorb light below this gap: by some tens of meV in a covalent semiconductor, by up to several tenths of an eV in an oxide, and by 1 to 4 eV where molecular ions or separate groups, such as NO₂⁻ or VO₄³⁻, hold them.", "The DFT code gives the quasiparticle levels, and our own scripts extrapolate them in plane waves and k-points and interpolate them onto a denser mesh of k-points.", "Coordinates of k are in the reciprocal axes of the conventional cell."], "values": {"band_gap_eV": 4.87, "gap_type": "indirect", "valence_top_at": "near k = (0.34, 0.39, −0.57)", "conduction_bottom_at": "Γ", "least_direct_gap_eV": 5.1, "least_direct_gap_at": "Γ", "numerical_error_eV": 0.06, "quasiparticle_weight_at_valence_top": 0.78, "quasiparticle_weight_at_conduction_bottom": 0.81, "gap_between_the_same_states_in_r²SCAN_eV": 3.41, "gap_between_the_same_states_with_bare_exchange_eV": 10.4}, "structure": {"cell": {"a": 6.192, "b": 7.814, "c": 5.843, "beta": 103.78}, "sites": [["Si", "4e", 0.1223, 0.1352, 0.1171], ["S", "4e", 0.2286, 0.6065, 0.5115], ["S", "4e", 0.2521, 0.1412, 0.4903]], "relaxed_in": "r²SCAN+rVV10", "starting_structure": "a calculated one from the Materials Project"}, "ground_state": {"method": "r²SCAN+rVV10", "program": "dft", "energy_above_hull_meV_per_atom": 0, "band_gap_eV": 3.36, "magnetic_order": "none"}, "notes_on_the_results": {"notes": ["G₀W₀ starts from r²SCAN without rVV10, whose gap on this structure is 3.40 eV.", "On 20 k-points, with the screening and the empty bands cut off at 100 eV, G₀W₀'s gap is an unconverged 4.68 eV. Extrapolating the mesh, from 12 and 20 points, changes that by −0.02 eV. Extrapolating the basis, by runs with harder PAW files and cutoffs of up to 260 eV on a coarser mesh, and by a remainder that is fitted to higher cutoffs in small cells, changes it by +0.21 eV. The numerical error is about ±0.06 eV, mostly from the basis."]}, "run_times": {"this_property": ["G₀W₀@r²SCAN quasiparticle energies with their ground state, 3 runs (12 atoms, 656 bands, 100 eV screening cutoff): from 19 s (4 k-points) to 53 s (20 k-points) on 4 vCPUs (AMD EPYC), summing to 1.9 min.", "G₀W₀@r²SCAN quasiparticle energies with their ground state, 2 runs (12 atoms, 4 k-points): 2.6 min (703 bands, 105 eV screening cutoff) and 15 min (1,354 bands, 165 eV screening cutoff) on 4 vCPUs (AMD EPYC).", "G₀W₀@r²SCAN quasiparticle energies with their ground state (12 atoms, 4 k-points, 2,646 bands, 260 eV screening cutoff): 14 min on 16 vCPUs (Intel Xeon).", "r²SCAN+rVV10 single point with band energies (12 atoms, 36 k-points, bands at 11 k-points): 7 s on 4 vCPUs (Intel Xeon 6975P-C).", "Together these used 5.1 vCPU-hours."]}}